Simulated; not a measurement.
{"series": "the N vacancy in a stack of Al₀.₅Ga₀.₅N on GaN(0001), by its depth at interface 1, the Ga face, (0001), of GaN under Al₀.₅Ga₀.₅N", "what_changes": "its depth, and with it the local bonds and strain, and the potential of any built-in field, which in a glass is an accident of this small cell", "about": "These values are gathered from the members' own records, and the series may have further members that aren't given here. A pair of members is compared in the methods that have both. The methods disagree on it if two put it in opposite orders, each by more than any stated margin, and it's otherwise too close to tell if one is within that margin. Signs are counted likewise. A percentage is null where the mean size is within the margin. Agreement between methods doesn't show that they're right.", "quantities": [{"quantity": "the level +3/+2, in eV over the valence edge of GaN", "methods_and_checks": ["Plane-wave PAW DFT, with waves that fade out about a cutoff of 510 eV and end at 561, the one k-point (¼, ¼, ¼) and 0.01 eV of Gaussian smearing. The meta-GGA r²SCAN and the screened hybrid HSE06 each relaxed all the atoms, at a fixed lattice. Each cell is a periodic stack of 200 to 350 atoms or so, and a charge's images are corrected for in a model of layered dielectrics. Each charge has the lowest form that a search found near that site with the charge kept at the defect. Where a level lies outside the stack's gap, one of its charges is only metastable, and may lie several eV over a form that gives its carrier to the bands. A layer's band edges are calculated apart, in the same functional on a k-mesh, and lined up by the potential at its inner atoms. They are the bulk material's, and lack a thin layer's confinement, though a monolayer's are those of the lone sheet. A crystal's have r²SCAN's shift from spin–orbit coupling, which nothing else has, and a glass's lie in the tails of its bands. Against 10 measured levels of dangling bonds at Si and SiC under SiO₂, HSE06 was 0.58 eV off on average (28% of the gap). That failed our check, as it did no better between like cases than predicting no change. On Si its +1/0 levels were on average 0.31 eV too low (28%), and its 0/−1 levels 0.13 eV too high (12%). On SiC those of a C adatom over a second-layer C, which may not be the measured centre, were 2.01 eV too high (62%). Against 46 measured levels of main-group defects in bulk crystals, placed in the middle of such stacks' channels, HSE06 gave a value for 43, and was 0.13 eV off on average (7% of the gap). That missed our marks, but beat predicting no change between like cases. Against 24 measured levels of transition metals placed likewise, HSE06 was 0.18 eV off on average (13% of the gap). That passed our check. Against 7 measured valence offsets of heterojunctions, HSE06 was 0.12 eV off on average (23% of their size). That missed our marks, but beat predicting no change between like cases. HSE06's isotropic hyperfine couplings were a median of 22% from 9 measured ones. That missed our marks, but beat predicting no change between like cases."], "members": [{"member": "6.1 Å into the GaN from interface 2, the N face, (000-1), of GaN against Al₀.₅Ga₀.₅N (at N75, which was bonded to four Ga)", "note": "In HSE06 these two charges are never the lowest together.", "HSE06": 0.52, "HISS": 0.93, "TASK": 0.06, "r²SCAN": -0.07}, {"member": "4.2 Å into the GaN from interface 1, the Ga face, (0001), of GaN under Al₀.₅Ga₀.₅N (at N99, which was bonded to four Ga)", "note": "In HSE06 these two charges are never the lowest together.", "HSE06": 0.52, "HISS": 0.93, "TASK": 0.05, "r²SCAN": -0.07}, {"member": "1.6 Å into the GaN from interface 1, the Ga face, (0001), of GaN under Al₀.₅Ga₀.₅N (at N139, which was bonded to four Ga)", "note": "In HSE06 these two charges are never the lowest together.", "HSE06": 0.48, "HISS": 0.91, "TASK": 0.01, "r²SCAN": -0.11}, {"member": "1.0 Å into the Al₀.₅Ga₀.₅N from interface 1, the Ga face, (0001), of GaN under Al₀.₅Ga₀.₅N (at N165, which was bonded to three Ga and one Al)", "note": "In HSE06 these two charges are never the lowest together.", "HSE06": 0.5, "HISS": 0.93, "TASK": 0.04, "r²SCAN": -0.09}, {"member": "3.5 Å into the Al₀.₅Ga₀.₅N from interface 1, the Ga face, (0001), of GaN under Al₀.₅Ga₀.₅N (at N193, which was bonded to two Al and two Ga)", "note": "In HSE06 these two charges are never the lowest together.", "HSE06": 0.73, "HISS": 1.17, "TASK": 0.31, "r²SCAN": 0.14}, {"member": "6.0 Å into the Al₀.₅Ga₀.₅N from interface 1, the Ga face, (0001), of GaN under Al₀.₅Ga₀.₅N (at N229, which was bonded to two Al and two Ga)", "note": "In HSE06 these two charges are never the lowest together.", "HSE06": 0.79, "HISS": 1.21, "TASK": 0.35, "r²SCAN": 0.2}], "agreement": {"margin": 0.05, "HISS against HSE06": {"on_each_member's_sign": {"agree": 6, "disagree": 0}, "on_each_pair's_order": {"agree": 8, "disagree": 0, "too_close_to_tell": 7}, "mean_difference": 0.423, "mean_absolute_difference_as_percent_of_the_mean_size": 71.8, "mean_absolute_difference_in_changes_between_members_as_percent_of_their_mean_size": 9.8}, "TASK against HSE06": {"on_each_member's_sign": {"agree": 3, "disagree": 0, "too_close_to_tell": 3}, "on_each_pair's_order": {"agree": 8, "disagree": 0, "too_close_to_tell": 7}, "mean_difference": -0.453, "mean_absolute_difference_as_percent_of_the_mean_size": 76.8, "mean_absolute_difference_in_changes_between_members_as_percent_of_their_mean_size": 15.2}, "r²SCAN against HSE06": {"on_each_member's_sign": {"agree": 2, "disagree": 4}, "on_each_pair's_order": {"agree": 9, "disagree": 0, "too_close_to_tell": 6}, "mean_difference": -0.59, "mean_absolute_difference_as_percent_of_the_mean_size": 100.0, "mean_absolute_difference_in_changes_between_members_as_percent_of_their_mean_size": 0.0}}}, {"quantity": "the level +3/+1, in eV over the valence edge of GaN", "methods_and_checks": ["Plane-wave PAW DFT, with waves that fade out about a cutoff of 510 eV and end at 561, the one k-point (¼, ¼, ¼) and 0.01 eV of Gaussian smearing. The meta-GGA r²SCAN and the screened hybrid HSE06 each relaxed all the atoms, at a fixed lattice. Each cell is a periodic stack of 200 to 350 atoms or so, and a charge's images are corrected for in a model of layered dielectrics. Each charge has the lowest form that a search found near that site with the charge kept at the defect. Where a level lies outside the stack's gap, one of its charges is only metastable, and may lie several eV over a form that gives its carrier to the bands. A layer's band edges are calculated apart, in the same functional on a k-mesh, and lined up by the potential at its inner atoms. They are the bulk material's, and lack a thin layer's confinement, though a monolayer's are those of the lone sheet. A crystal's have r²SCAN's shift from spin–orbit coupling, which nothing else has, and a glass's lie in the tails of its bands. Against 10 measured levels of dangling bonds at Si and SiC under SiO₂, HSE06 was 0.58 eV off on average (28% of the gap). That failed our check, as it did no better between like cases than predicting no change. On Si its +1/0 levels were on average 0.31 eV too low (28%), and its 0/−1 levels 0.13 eV too high (12%). On SiC those of a C adatom over a second-layer C, which may not be the measured centre, were 2.01 eV too high (62%). Against 46 measured levels of main-group defects in bulk crystals, placed in the middle of such stacks' channels, HSE06 gave a value for 43, and was 0.13 eV off on average (7% of the gap). That missed our marks, but beat predicting no change between like cases. Against 24 measured levels of transition metals placed likewise, HSE06 was 0.18 eV off on average (13% of the gap). That passed our check. Against 7 measured valence offsets of heterojunctions, HSE06 was 0.12 eV off on average (23% of their size). That missed our marks, but beat predicting no change between like cases. HSE06's isotropic hyperfine couplings were a median of 22% from 9 measured ones. That missed our marks, but beat predicting no change between like cases."], "members": [{"member": "6.1 Å into the GaN from interface 2, the N face, (000-1), of GaN against Al₀.₅Ga₀.₅N (at N75, which was bonded to four Ga)", "HSE06": 0.47, "HISS": 0.89, "TASK": -0.03, "r²SCAN": -0.09}, {"member": "4.2 Å into the GaN from interface 1, the Ga face, (0001), of GaN under Al₀.₅Ga₀.₅N (at N99, which was bonded to four Ga)", "HSE06": 0.47, "HISS": 0.9, "TASK": -0.03, "r²SCAN": -0.09}, {"member": "1.6 Å into the GaN from interface 1, the Ga face, (0001), of GaN under Al₀.₅Ga₀.₅N (at N139, which was bonded to four Ga)", "HSE06": 0.44, "HISS": 0.88, "TASK": -0.07, "r²SCAN": -0.12}, {"member": "1.0 Å into the Al₀.₅Ga₀.₅N from interface 1, the Ga face, (0001), of GaN under Al₀.₅Ga₀.₅N (at N165, which was bonded to three Ga and one Al)", "HSE06": 0.47, "HISS": 0.91, "TASK": -0.05, "r²SCAN": -0.09}, {"member": "3.5 Å into the Al₀.₅Ga₀.₅N from interface 1, the Ga face, (0001), of GaN under Al₀.₅Ga₀.₅N (at N193, which was bonded to two Al and two Ga)", "HSE06": 0.63, "HISS": 1.08, "TASK": 0.15, "r²SCAN": 0.08}, {"member": "6.0 Å into the Al₀.₅Ga₀.₅N from interface 1, the Ga face, (0001), of GaN under Al₀.₅Ga₀.₅N (at N229, which was bonded to two Al and two Ga)", "HSE06": 0.69, "HISS": 1.14, "TASK": 0.2, "r²SCAN": 0.14}], "agreement": {"margin": 0.05, "HISS against HSE06": {"on_each_member's_sign": {"agree": 6, "disagree": 0}, "on_each_pair's_order": {"agree": 9, "disagree": 0, "too_close_to_tell": 6}, "mean_difference": 0.438, "mean_absolute_difference_as_percent_of_the_mean_size": 83.0, "mean_absolute_difference_in_changes_between_members_as_percent_of_their_mean_size": 12.1}, "TASK against HSE06": {"on_each_member's_sign": {"agree": 2, "disagree": 1, "too_close_to_tell": 3}, "on_each_pair's_order": {"agree": 8, "disagree": 0, "too_close_to_tell": 7}, "mean_difference": -0.5, "mean_absolute_difference_as_percent_of_the_mean_size": 94.6, "mean_absolute_difference_in_changes_between_members_as_percent_of_their_mean_size": 15.0}, "r²SCAN against HSE06": {"on_each_member's_sign": {"agree": 2, "disagree": 4}, "on_each_pair's_order": {"agree": 9, "disagree": 0, "too_close_to_tell": 6}, "mean_difference": -0.557, "mean_absolute_difference_as_percent_of_the_mean_size": 105.4, "mean_absolute_difference_in_changes_between_members_as_percent_of_their_mean_size": 4.6}}}, {"quantity": "the level +2/+1, in eV over the valence edge of GaN", "methods_and_checks": ["Plane-wave PAW DFT, with waves that fade out about a cutoff of 510 eV and end at 561, the one k-point (¼, ¼, ¼) and 0.01 eV of Gaussian smearing. The meta-GGA r²SCAN and the screened hybrid HSE06 each relaxed all the atoms, at a fixed lattice. Each cell is a periodic stack of 200 to 350 atoms or so, and a charge's images are corrected for in a model of layered dielectrics. Each charge has the lowest form that a search found near that site with the charge kept at the defect. Where a level lies outside the stack's gap, one of its charges is only metastable, and may lie several eV over a form that gives its carrier to the bands. A layer's band edges are calculated apart, in the same functional on a k-mesh, and lined up by the potential at its inner atoms. They are the bulk material's, and lack a thin layer's confinement, though a monolayer's are those of the lone sheet. A crystal's have r²SCAN's shift from spin–orbit coupling, which nothing else has, and a glass's lie in the tails of its bands. Against 10 measured levels of dangling bonds at Si and SiC under SiO₂, HSE06 was 0.58 eV off on average (28% of the gap). That failed our check, as it did no better between like cases than predicting no change. On Si its +1/0 levels were on average 0.31 eV too low (28%), and its 0/−1 levels 0.13 eV too high (12%). On SiC those of a C adatom over a second-layer C, which may not be the measured centre, were 2.01 eV too high (62%). Against 46 measured levels of main-group defects in bulk crystals, placed in the middle of such stacks' channels, HSE06 gave a value for 43, and was 0.13 eV off on average (7% of the gap). That missed our marks, but beat predicting no change between like cases. Against 24 measured levels of transition metals placed likewise, HSE06 was 0.18 eV off on average (13% of the gap). That passed our check. Against 7 measured valence offsets of heterojunctions, HSE06 was 0.12 eV off on average (23% of their size). That missed our marks, but beat predicting no change between like cases. HSE06's isotropic hyperfine couplings were a median of 22% from 9 measured ones. That missed our marks, but beat predicting no change between like cases."], "members": [{"member": "6.1 Å into the GaN from interface 2, the N face, (000-1), of GaN against Al₀.₅Ga₀.₅N (at N75, which was bonded to four Ga)", "note": "In HSE06 these two charges are never the lowest together.", "HSE06": 0.42, "HISS": 0.86, "TASK": -0.12, "r²SCAN": -0.11}, {"member": "4.2 Å into the GaN from interface 1, the Ga face, (0001), of GaN under Al₀.₅Ga₀.₅N (at N99, which was bonded to four Ga)", "note": "In HSE06 these two charges are never the lowest together.", "HSE06": 0.42, "HISS": 0.87, "TASK": -0.12, "r²SCAN": -0.11}, {"member": "1.6 Å into the GaN from interface 1, the Ga face, (0001), of GaN under Al₀.₅Ga₀.₅N (at N139, which was bonded to four Ga)", "note": "In HSE06 these two charges are never the lowest together.", "HSE06": 0.4, "HISS": 0.85, "TASK": -0.14, "r²SCAN": -0.13}, {"member": "1.0 Å into the Al₀.₅Ga₀.₅N from interface 1, the Ga face, (0001), of GaN under Al₀.₅Ga₀.₅N (at N165, which was bonded to three Ga and one Al)", "note": "In HSE06 these two charges are never the lowest together.", "HSE06": 0.43, "HISS": 0.89, "TASK": -0.13, "r²SCAN": -0.09}, {"member": "3.5 Å into the Al₀.₅Ga₀.₅N from interface 1, the Ga face, (0001), of GaN under Al₀.₅Ga₀.₅N (at N193, which was bonded to two Al and two Ga)", "note": "In HSE06 these two charges are never the lowest together.", "HSE06": 0.54, "HISS": 1.0, "TASK": -0.01, "r²SCAN": 0.02}, {"member": "6.0 Å into the Al₀.₅Ga₀.₅N from interface 1, the Ga face, (0001), of GaN under Al₀.₅Ga₀.₅N (at N229, which was bonded to two Al and two Ga)", "note": "In HSE06 these two charges are never the lowest together.", "HSE06": 0.6, "HISS": 1.06, "TASK": 0.06, "r²SCAN": 0.07}], "agreement": {"margin": 0.05, "HISS against HSE06": {"on_each_member's_sign": {"agree": 6, "disagree": 0}, "on_each_pair's_order": {"agree": 9, "disagree": 0, "too_close_to_tell": 6}, "mean_difference": 0.453, "mean_absolute_difference_as_percent_of_the_mean_size": 96.8, "mean_absolute_difference_in_changes_between_members_as_percent_of_their_mean_size": 10.2}, "TASK against HSE06": {"on_each_member's_sign": {"agree": 1, "disagree": 4, "too_close_to_tell": 1}, "on_each_pair's_order": {"agree": 9, "disagree": 0, "too_close_to_tell": 6}, "mean_difference": -0.545, "mean_absolute_difference_as_percent_of_the_mean_size": 116.4, "mean_absolute_difference_in_changes_between_members_as_percent_of_their_mean_size": 9.5}, "r²SCAN against HSE06": {"on_each_member's_sign": {"agree": 1, "disagree": 4, "too_close_to_tell": 1}, "on_each_pair's_order": {"agree": 8, "disagree": 0, "too_close_to_tell": 7}, "mean_difference": -0.527, "mean_absolute_difference_as_percent_of_the_mean_size": 112.5, "mean_absolute_difference_in_changes_between_members_as_percent_of_their_mean_size": 5.8}}}, {"quantity": "the level +1/0, in eV over the valence edge of GaN", "methods_and_checks": ["Plane-wave PAW DFT, with waves that fade out about a cutoff of 510 eV and end at 561, the one k-point (¼, ¼, ¼) and 0.01 eV of Gaussian smearing. The meta-GGA r²SCAN and the screened hybrid HSE06 each relaxed all the atoms, at a fixed lattice. Each cell is a periodic stack of 200 to 350 atoms or so, and a charge's images are corrected for in a model of layered dielectrics. Each charge has the lowest form that a search found near that site with the charge kept at the defect. Where a level lies outside the stack's gap, one of its charges is only metastable, and may lie several eV over a form that gives its carrier to the bands. A layer's band edges are calculated apart, in the same functional on a k-mesh, and lined up by the potential at its inner atoms. They are the bulk material's, and lack a thin layer's confinement, though a monolayer's are those of the lone sheet. A crystal's have r²SCAN's shift from spin–orbit coupling, which nothing else has, and a glass's lie in the tails of its bands. Against 10 measured levels of dangling bonds at Si and SiC under SiO₂, HSE06 was 0.58 eV off on average (28% of the gap). That failed our check, as it did no better between like cases than predicting no change. On Si its +1/0 levels were on average 0.31 eV too low (28%), and its 0/−1 levels 0.13 eV too high (12%). On SiC those of a C adatom over a second-layer C, which may not be the measured centre, were 2.01 eV too high (62%). Against 46 measured levels of main-group defects in bulk crystals, placed in the middle of such stacks' channels, HSE06 gave a value for 43, and was 0.13 eV off on average (7% of the gap). That missed our marks, but beat predicting no change between like cases. Against 24 measured levels of transition metals placed likewise, HSE06 was 0.18 eV off on average (13% of the gap). That passed our check. Against 7 measured valence offsets of heterojunctions, HSE06 was 0.12 eV off on average (23% of their size). That missed our marks, but beat predicting no change between like cases. HSE06's isotropic hyperfine couplings were a median of 22% from 9 measured ones. That missed our marks, but beat predicting no change between like cases."], "members": [{"member": "6.1 Å into the GaN from interface 2, the N face, (000-1), of GaN against Al₀.₅Ga₀.₅N (at N75, which was bonded to four Ga)", "HSE06": 3.1, "HISS": 3.61, "TASK": 2.68, "r²SCAN": 2.43}, {"member": "4.2 Å into the GaN from interface 1, the Ga face, (0001), of GaN under Al₀.₅Ga₀.₅N (at N99, which was bonded to four Ga)", "HSE06": 3.11, "HISS": 3.62, "TASK": 2.69, "r²SCAN": 2.44}, {"member": "1.6 Å into the GaN from interface 1, the Ga face, (0001), of GaN under Al₀.₅Ga₀.₅N (at N139, which was bonded to four Ga)", "HSE06": 3.11, "HISS": 3.63, "TASK": 2.69, "r²SCAN": 2.44}, {"member": "1.0 Å into the Al₀.₅Ga₀.₅N from interface 1, the Ga face, (0001), of GaN under Al₀.₅Ga₀.₅N (at N165, which was bonded to three Ga and one Al)", "HSE06": 3.15, "HISS": 3.68, "TASK": 2.78, "r²SCAN": 2.5}, {"member": "3.5 Å into the Al₀.₅Ga₀.₅N from interface 1, the Ga face, (0001), of GaN under Al₀.₅Ga₀.₅N (at N193, which was bonded to two Al and two Ga)", "HSE06": 3.32, "HISS": 3.83, "TASK": 2.9, "r²SCAN": 2.66}, {"member": "6.0 Å into the Al₀.₅Ga₀.₅N from interface 1, the Ga face, (0001), of GaN under Al₀.₅Ga₀.₅N (at N229, which was bonded to two Al and two Ga)", "HSE06": 3.37, "HISS": 3.88, "TASK": 2.96, "r²SCAN": 2.71}], "agreement": {"margin": 0.05, "HISS against HSE06": {"on_each_member's_sign": {"agree": 6, "disagree": 0}, "on_each_pair's_order": {"agree": 8, "disagree": 0, "too_close_to_tell": 7}, "mean_difference": 0.515, "mean_absolute_difference_as_percent_of_the_mean_size": 16.1, "mean_absolute_difference_in_changes_between_members_as_percent_of_their_mean_size": 6.4}, "TASK against HSE06": {"on_each_member's_sign": {"agree": 6, "disagree": 0}, "on_each_pair's_order": {"agree": 8, "disagree": 0, "too_close_to_tell": 7}, "mean_difference": -0.41, "mean_absolute_difference_as_percent_of_the_mean_size": 12.8, "mean_absolute_difference_in_changes_between_members_as_percent_of_their_mean_size": 13.9}, "r²SCAN against HSE06": {"on_each_member's_sign": {"agree": 6, "disagree": 0}, "on_each_pair's_order": {"agree": 8, "disagree": 0, "too_close_to_tell": 7}, "mean_difference": -0.663, "mean_absolute_difference_as_percent_of_the_mean_size": 20.8, "mean_absolute_difference_in_changes_between_members_as_percent_of_their_mean_size": 6.9}}}, {"quantity": "the level 0/−1, in eV over the valence edge of GaN", "methods_and_checks": ["Plane-wave PAW DFT, with waves that fade out about a cutoff of 510 eV and end at 561, the one k-point (¼, ¼, ¼) and 0.01 eV of Gaussian smearing. The meta-GGA r²SCAN and the screened hybrid HSE06 each relaxed all the atoms, at a fixed lattice. Each cell is a periodic stack of 200 to 350 atoms or so, and a charge's images are corrected for in a model of layered dielectrics. Each charge has the lowest form that a search found near that site with the charge kept at the defect. Where a level lies outside the stack's gap, one of its charges is only metastable, and may lie several eV over a form that gives its carrier to the bands. A layer's band edges are calculated apart, in the same functional on a k-mesh, and lined up by the potential at its inner atoms. They are the bulk material's, and lack a thin layer's confinement, though a monolayer's are those of the lone sheet. A crystal's have r²SCAN's shift from spin–orbit coupling, which nothing else has, and a glass's lie in the tails of its bands. Against 10 measured levels of dangling bonds at Si and SiC under SiO₂, HSE06 was 0.58 eV off on average (28% of the gap). That failed our check, as it did no better between like cases than predicting no change. On Si its +1/0 levels were on average 0.31 eV too low (28%), and its 0/−1 levels 0.13 eV too high (12%). On SiC those of a C adatom over a second-layer C, which may not be the measured centre, were 2.01 eV too high (62%). Against 46 measured levels of main-group defects in bulk crystals, placed in the middle of such stacks' channels, HSE06 gave a value for 43, and was 0.13 eV off on average (7% of the gap). That missed our marks, but beat predicting no change between like cases. Against 24 measured levels of transition metals placed likewise, HSE06 was 0.18 eV off on average (13% of the gap). That passed our check. Against 7 measured valence offsets of heterojunctions, HSE06 was 0.12 eV off on average (23% of their size). That missed our marks, but beat predicting no change between like cases. HSE06's isotropic hyperfine couplings were a median of 22% from 9 measured ones. That missed our marks, but beat predicting no change between like cases."], "members": [{"member": "6.1 Å into the GaN from interface 2, the N face, (000-1), of GaN against Al₀.₅Ga₀.₅N (at N75, which was bonded to four Ga)", "HSE06": 3.16, "HISS": 3.66, "TASK": 2.72, "r²SCAN": 2.58}, {"member": "4.2 Å into the GaN from interface 1, the Ga face, (0001), of GaN under Al₀.₅Ga₀.₅N (at N99, which was bonded to four Ga)", "HSE06": 3.16, "HISS": 3.67, "TASK": 2.72, "r²SCAN": 2.58}, {"member": "1.6 Å into the GaN from interface 1, the Ga face, (0001), of GaN under Al₀.₅Ga₀.₅N (at N139, which was bonded to four Ga)", "HSE06": 3.17, "HISS": 3.68, "TASK": 2.73, "r²SCAN": 2.6}, {"member": "1.0 Å into the Al₀.₅Ga₀.₅N from interface 1, the Ga face, (0001), of GaN under Al₀.₅Ga₀.₅N (at N165, which was bonded to three Ga and one Al)", "HSE06": 3.31, "HISS": 3.84, "TASK": 2.92, "r²SCAN": 2.75}, {"member": "3.5 Å into the Al₀.₅Ga₀.₅N from interface 1, the Ga face, (0001), of GaN under Al₀.₅Ga₀.₅N (at N193, which was bonded to two Al and two Ga)", "HSE06": 3.58, "HISS": 4.12, "TASK": 3.23, "r²SCAN": 3.04}, {"member": "6.0 Å into the Al₀.₅Ga₀.₅N from interface 1, the Ga face, (0001), of GaN under Al₀.₅Ga₀.₅N (at N229, which was bonded to two Al and two Ga)", "HSE06": 3.65, "HISS": 4.19, "TASK": 3.3, "r²SCAN": 3.11}], "agreement": {"margin": 0.05, "HISS against HSE06": {"on_each_member's_sign": {"agree": 6, "disagree": 0}, "on_each_pair's_order": {"agree": 12, "disagree": 0, "too_close_to_tell": 3}, "mean_difference": 0.522, "mean_absolute_difference_as_percent_of_the_mean_size": 15.6, "mean_absolute_difference_in_changes_between_members_as_percent_of_their_mean_size": 8.1}, "TASK against HSE06": {"on_each_member's_sign": {"agree": 6, "disagree": 0}, "on_each_pair's_order": {"agree": 12, "disagree": 0, "too_close_to_tell": 3}, "mean_difference": -0.402, "mean_absolute_difference_as_percent_of_the_mean_size": 12.0, "mean_absolute_difference_in_changes_between_members_as_percent_of_their_mean_size": 20.0}, "r²SCAN against HSE06": {"on_each_member's_sign": {"agree": 6, "disagree": 0}, "on_each_pair's_order": {"agree": 12, "disagree": 0, "too_close_to_tell": 3}, "mean_difference": -0.562, "mean_absolute_difference_as_percent_of_the_mean_size": 16.8, "mean_absolute_difference_in_changes_between_members_as_percent_of_their_mean_size": 8.6}}}, {"quantity": "the formation energy of charge +3, in eV, with atoms exchanged with their elements and the Fermi level at the valence edge of GaN", "methods_and_checks": ["Plane-wave PAW DFT, with waves that fade out about a cutoff of 510 eV and end at 561, the one k-point (¼, ¼, ¼) and 0.01 eV of Gaussian smearing. The meta-GGA r²SCAN and the screened hybrid HSE06 each relaxed all the atoms, at a fixed lattice. Each cell is a periodic stack of 200 to 350 atoms or so, and a charge's images are corrected for in a model of layered dielectrics. Each charge has the lowest form that a search found near that site with the charge kept at the defect. Where a level lies outside the stack's gap, one of its charges is only metastable, and may lie several eV over a form that gives its carrier to the bands. A layer's band edges are calculated apart, in the same functional on a k-mesh, and lined up by the potential at its inner atoms. They are the bulk material's, and lack a thin layer's confinement, though a monolayer's are those of the lone sheet. A crystal's have r²SCAN's shift from spin–orbit coupling, which nothing else has, and a glass's lie in the tails of its bands. Against 10 measured levels of dangling bonds at Si and SiC under SiO₂, HSE06 was 0.58 eV off on average (28% of the gap). That failed our check, as it did no better between like cases than predicting no change. On Si its +1/0 levels were on average 0.31 eV too low (28%), and its 0/−1 levels 0.13 eV too high (12%). On SiC those of a C adatom over a second-layer C, which may not be the measured centre, were 2.01 eV too high (62%). Against 46 measured levels of main-group defects in bulk crystals, placed in the middle of such stacks' channels, HSE06 gave a value for 43, and was 0.13 eV off on average (7% of the gap). That missed our marks, but beat predicting no change between like cases. Against 24 measured levels of transition metals placed likewise, HSE06 was 0.18 eV off on average (13% of the gap). That passed our check. Against 7 measured valence offsets of heterojunctions, HSE06 was 0.12 eV off on average (23% of their size). That missed our marks, but beat predicting no change between like cases. HSE06's isotropic hyperfine couplings were a median of 22% from 9 measured ones. That missed our marks, but beat predicting no change between like cases."], "members": [{"member": "6.1 Å into the GaN from interface 2, the N face, (000-1), of GaN against Al₀.₅Ga₀.₅N (at N75, which was bonded to four Ga)", "HSE06": 0.13, "HISS": -0.7, "r²SCAN": 2.0}, {"member": "4.2 Å into the GaN from interface 1, the Ga face, (0001), of GaN under Al₀.₅Ga₀.₅N (at N99, which was bonded to four Ga)", "HSE06": 0.14, "HISS": -0.71, "r²SCAN": 2.01}, {"member": "1.6 Å into the GaN from interface 1, the Ga face, (0001), of GaN under Al₀.₅Ga₀.₅N (at N139, which was bonded to four Ga)", "HSE06": 0.19, "HISS": -0.68, "r²SCAN": 2.07}, {"member": "1.0 Å into the Al₀.₅Ga₀.₅N from interface 1, the Ga face, (0001), of GaN under Al₀.₅Ga₀.₅N (at N165, which was bonded to three Ga and one Al)", "HSE06": 0.47, "HISS": -0.43, "r²SCAN": 2.36}, {"member": "3.5 Å into the Al₀.₅Ga₀.₅N from interface 1, the Ga face, (0001), of GaN under Al₀.₅Ga₀.₅N (at N193, which was bonded to two Al and two Ga)", "HSE06": 0.47, "HISS": -0.45, "r²SCAN": 2.38}, {"member": "6.0 Å into the Al₀.₅Ga₀.₅N from interface 1, the Ga face, (0001), of GaN under Al₀.₅Ga₀.₅N (at N229, which was bonded to two Al and two Ga)", "HSE06": 0.32, "HISS": -0.59, "r²SCAN": 2.23}], "agreement": {"margin": 0.05, "all methods": {"on_each_member's_sign": {"agree": 0, "disagree": 6}, "on_each_pair's_order": {"agree": 11, "disagree": 0, "too_close_to_tell": 4}}, "HISS against HSE06": {"on_each_member's_sign": {"agree": 0, "disagree": 6}, "on_each_pair's_order": {"agree": 11, "disagree": 0, "too_close_to_tell": 4}, "mean_difference": -0.88, "mean_absolute_difference_as_percent_of_the_mean_size": 307.0, "mean_absolute_difference_in_changes_between_members_as_percent_of_their_mean_size": 23.4}, "r²SCAN against HSE06": {"on_each_member's_sign": {"agree": 6, "disagree": 0}, "on_each_pair's_order": {"agree": 12, "disagree": 0, "too_close_to_tell": 3}, "mean_difference": 1.89, "mean_absolute_difference_as_percent_of_the_mean_size": 658.7, "mean_absolute_difference_in_changes_between_members_as_percent_of_their_mean_size": 11.7}}}, {"quantity": "the formation energy of charge +2, in eV, with atoms exchanged with their elements and the Fermi level at the valence edge of GaN", "methods_and_checks": ["Plane-wave PAW DFT, with waves that fade out about a cutoff of 510 eV and end at 561, the one k-point (¼, ¼, ¼) and 0.01 eV of Gaussian smearing. The meta-GGA r²SCAN and the screened hybrid HSE06 each relaxed all the atoms, at a fixed lattice. Each cell is a periodic stack of 200 to 350 atoms or so, and a charge's images are corrected for in a model of layered dielectrics. Each charge has the lowest form that a search found near that site with the charge kept at the defect. Where a level lies outside the stack's gap, one of its charges is only metastable, and may lie several eV over a form that gives its carrier to the bands. A layer's band edges are calculated apart, in the same functional on a k-mesh, and lined up by the potential at its inner atoms. They are the bulk material's, and lack a thin layer's confinement, though a monolayer's are those of the lone sheet. A crystal's have r²SCAN's shift from spin–orbit coupling, which nothing else has, and a glass's lie in the tails of its bands. Against 10 measured levels of dangling bonds at Si and SiC under SiO₂, HSE06 was 0.58 eV off on average (28% of the gap). That failed our check, as it did no better between like cases than predicting no change. On Si its +1/0 levels were on average 0.31 eV too low (28%), and its 0/−1 levels 0.13 eV too high (12%). On SiC those of a C adatom over a second-layer C, which may not be the measured centre, were 2.01 eV too high (62%). Against 46 measured levels of main-group defects in bulk crystals, placed in the middle of such stacks' channels, HSE06 gave a value for 43, and was 0.13 eV off on average (7% of the gap). That missed our marks, but beat predicting no change between like cases. Against 24 measured levels of transition metals placed likewise, HSE06 was 0.18 eV off on average (13% of the gap). That passed our check. Against 7 measured valence offsets of heterojunctions, HSE06 was 0.12 eV off on average (23% of their size). That missed our marks, but beat predicting no change between like cases. HSE06's isotropic hyperfine couplings were a median of 22% from 9 measured ones. That missed our marks, but beat predicting no change between like cases."], "members": [{"member": "6.1 Å into the GaN from interface 2, the N face, (000-1), of GaN against Al₀.₅Ga₀.₅N (at N75, which was bonded to four Ga)", "HSE06": 0.65, "HISS": 0.23, "r²SCAN": 1.94}, {"member": "4.2 Å into the GaN from interface 1, the Ga face, (0001), of GaN under Al₀.₅Ga₀.₅N (at N99, which was bonded to four Ga)", "HSE06": 0.65, "HISS": 0.22, "r²SCAN": 1.94}, {"member": "1.6 Å into the GaN from interface 1, the Ga face, (0001), of GaN under Al₀.₅Ga₀.₅N (at N139, which was bonded to four Ga)", "HSE06": 0.67, "HISS": 0.22, "r²SCAN": 1.96}, {"member": "1.0 Å into the Al₀.₅Ga₀.₅N from interface 1, the Ga face, (0001), of GaN under Al₀.₅Ga₀.₅N (at N165, which was bonded to three Ga and one Al)", "HSE06": 0.97, "HISS": 0.5, "r²SCAN": 2.27}, {"member": "3.5 Å into the Al₀.₅Ga₀.₅N from interface 1, the Ga face, (0001), of GaN under Al₀.₅Ga₀.₅N (at N193, which was bonded to two Al and two Ga)", "HSE06": 1.2, "HISS": 0.71, "r²SCAN": 2.52}, {"member": "6.0 Å into the Al₀.₅Ga₀.₅N from interface 1, the Ga face, (0001), of GaN under Al₀.₅Ga₀.₅N (at N229, which was bonded to two Al and two Ga)", "HSE06": 1.1, "HISS": 0.62, "r²SCAN": 2.43}], "agreement": {"margin": 0.05, "all methods": {"on_each_member's_sign": {"agree": 6, "disagree": 0}, "on_each_pair's_order": {"agree": 12, "disagree": 0, "too_close_to_tell": 3}}, "HISS against HSE06": {"on_each_member's_sign": {"agree": 6, "disagree": 0}, "on_each_pair's_order": {"agree": 12, "disagree": 0, "too_close_to_tell": 3}, "mean_difference": -0.457, "mean_absolute_difference_as_percent_of_the_mean_size": 52.3, "mean_absolute_difference_in_changes_between_members_as_percent_of_their_mean_size": 11.8}, "r²SCAN against HSE06": {"on_each_member's_sign": {"agree": 6, "disagree": 0}, "on_each_pair's_order": {"agree": 12, "disagree": 0, "too_close_to_tell": 3}, "mean_difference": 1.3, "mean_absolute_difference_as_percent_of_the_mean_size": 149.2, "mean_absolute_difference_in_changes_between_members_as_percent_of_their_mean_size": 6.8}}}, {"quantity": "the formation energy of charge +1, in eV, with atoms exchanged with their elements and the Fermi level at the valence edge of GaN", "methods_and_checks": ["Plane-wave PAW DFT, with waves that fade out about a cutoff of 510 eV and end at 561, the one k-point (¼, ¼, ¼) and 0.01 eV of Gaussian smearing. The meta-GGA r²SCAN and the screened hybrid HSE06 each relaxed all the atoms, at a fixed lattice. Each cell is a periodic stack of 200 to 350 atoms or so, and a charge's images are corrected for in a model of layered dielectrics. Each charge has the lowest form that a search found near that site with the charge kept at the defect. Where a level lies outside the stack's gap, one of its charges is only metastable, and may lie several eV over a form that gives its carrier to the bands. A layer's band edges are calculated apart, in the same functional on a k-mesh, and lined up by the potential at its inner atoms. They are the bulk material's, and lack a thin layer's confinement, though a monolayer's are those of the lone sheet. A crystal's have r²SCAN's shift from spin–orbit coupling, which nothing else has, and a glass's lie in the tails of its bands. Against 10 measured levels of dangling bonds at Si and SiC under SiO₂, HSE06 was 0.58 eV off on average (28% of the gap). That failed our check, as it did no better between like cases than predicting no change. On Si its +1/0 levels were on average 0.31 eV too low (28%), and its 0/−1 levels 0.13 eV too high (12%). On SiC those of a C adatom over a second-layer C, which may not be the measured centre, were 2.01 eV too high (62%). Against 46 measured levels of main-group defects in bulk crystals, placed in the middle of such stacks' channels, HSE06 gave a value for 43, and was 0.13 eV off on average (7% of the gap). That missed our marks, but beat predicting no change between like cases. Against 24 measured levels of transition metals placed likewise, HSE06 was 0.18 eV off on average (13% of the gap). That passed our check. Against 7 measured valence offsets of heterojunctions, HSE06 was 0.12 eV off on average (23% of their size). That missed our marks, but beat predicting no change between like cases. HSE06's isotropic hyperfine couplings were a median of 22% from 9 measured ones. That missed our marks, but beat predicting no change between like cases."], "members": [{"member": "6.1 Å into the GaN from interface 2, the N face, (000-1), of GaN against Al₀.₅Ga₀.₅N (at N75, which was bonded to four Ga)", "HSE06": 1.07, "HISS": 1.09, "r²SCAN": 1.83}, {"member": "4.2 Å into the GaN from interface 1, the Ga face, (0001), of GaN under Al₀.₅Ga₀.₅N (at N99, which was bonded to four Ga)", "HSE06": 1.07, "HISS": 1.08, "r²SCAN": 1.83}, {"member": "1.6 Å into the GaN from interface 1, the Ga face, (0001), of GaN under Al₀.₅Ga₀.₅N (at N139, which was bonded to four Ga)", "HSE06": 1.08, "HISS": 1.08, "r²SCAN": 1.83}, {"member": "1.0 Å into the Al₀.₅Ga₀.₅N from interface 1, the Ga face, (0001), of GaN under Al₀.₅Ga₀.₅N (at N165, which was bonded to three Ga and one Al)", "HSE06": 1.4, "HISS": 1.39, "r²SCAN": 2.18}, {"member": "3.5 Å into the Al₀.₅Ga₀.₅N from interface 1, the Ga face, (0001), of GaN under Al₀.₅Ga₀.₅N (at N193, which was bonded to two Al and two Ga)", "HSE06": 1.74, "HISS": 1.71, "r²SCAN": 2.54}, {"member": "6.0 Å into the Al₀.₅Ga₀.₅N from interface 1, the Ga face, (0001), of GaN under Al₀.₅Ga₀.₅N (at N229, which was bonded to two Al and two Ga)", "HSE06": 1.7, "HISS": 1.68, "r²SCAN": 2.5}], "agreement": {"margin": 0.05, "all methods": {"on_each_member's_sign": {"agree": 6, "disagree": 0}, "on_each_pair's_order": {"agree": 11, "disagree": 0, "too_close_to_tell": 4}}, "HISS against HSE06": {"on_each_member's_sign": {"agree": 6, "disagree": 0}, "on_each_pair's_order": {"agree": 11, "disagree": 0, "too_close_to_tell": 4}, "mean_difference": -0.005, "mean_absolute_difference_as_percent_of_the_mean_size": 1.1, "mean_absolute_difference_in_changes_between_members_as_percent_of_their_mean_size": 6.3}, "r²SCAN against HSE06": {"on_each_member's_sign": {"agree": 6, "disagree": 0}, "on_each_pair's_order": {"agree": 11, "disagree": 0, "too_close_to_tell": 4}, "mean_difference": 0.775, "mean_absolute_difference_as_percent_of_the_mean_size": 57.7, "mean_absolute_difference_in_changes_between_members_as_percent_of_their_mean_size": 7.0}}}, {"quantity": "the formation energy of charge 0, in eV, with atoms exchanged with their elements", "methods_and_checks": ["Plane-wave PAW DFT, with waves that fade out about a cutoff of 510 eV and end at 561, the one k-point (¼, ¼, ¼) and 0.01 eV of Gaussian smearing. The meta-GGA r²SCAN and the screened hybrid HSE06 each relaxed all the atoms, at a fixed lattice. Each cell is a periodic stack of 200 to 350 atoms or so, and a charge's images are corrected for in a model of layered dielectrics. Each charge has the lowest form that a search found near that site with the charge kept at the defect. Where a level lies outside the stack's gap, one of its charges is only metastable, and may lie several eV over a form that gives its carrier to the bands. A layer's band edges are calculated apart, in the same functional on a k-mesh, and lined up by the potential at its inner atoms. They are the bulk material's, and lack a thin layer's confinement, though a monolayer's are those of the lone sheet. A crystal's have r²SCAN's shift from spin–orbit coupling, which nothing else has, and a glass's lie in the tails of its bands. Against 10 measured levels of dangling bonds at Si and SiC under SiO₂, HSE06 was 0.58 eV off on average (28% of the gap). That failed our check, as it did no better between like cases than predicting no change. On Si its +1/0 levels were on average 0.31 eV too low (28%), and its 0/−1 levels 0.13 eV too high (12%). On SiC those of a C adatom over a second-layer C, which may not be the measured centre, were 2.01 eV too high (62%). Against 46 measured levels of main-group defects in bulk crystals, placed in the middle of such stacks' channels, HSE06 gave a value for 43, and was 0.13 eV off on average (7% of the gap). That missed our marks, but beat predicting no change between like cases. Against 24 measured levels of transition metals placed likewise, HSE06 was 0.18 eV off on average (13% of the gap). That passed our check. Against 7 measured valence offsets of heterojunctions, HSE06 was 0.12 eV off on average (23% of their size). That missed our marks, but beat predicting no change between like cases. HSE06's isotropic hyperfine couplings were a median of 22% from 9 measured ones. That missed our marks, but beat predicting no change between like cases."], "members": [{"member": "6.1 Å into the GaN from interface 2, the N face, (000-1), of GaN against Al₀.₅Ga₀.₅N (at N75, which was bonded to four Ga)", "HSE06": 4.17, "HISS": 4.7, "r²SCAN": 4.26}, {"member": "4.2 Å into the GaN from interface 1, the Ga face, (0001), of GaN under Al₀.₅Ga₀.₅N (at N99, which was bonded to four Ga)", "HSE06": 4.18, "HISS": 4.7, "r²SCAN": 4.26}, {"member": "1.6 Å into the GaN from interface 1, the Ga face, (0001), of GaN under Al₀.₅Ga₀.₅N (at N139, which was bonded to four Ga)", "HSE06": 4.18, "HISS": 4.71, "r²SCAN": 4.27}, {"member": "1.0 Å into the Al₀.₅Ga₀.₅N from interface 1, the Ga face, (0001), of GaN under Al₀.₅Ga₀.₅N (at N165, which was bonded to three Ga and one Al)", "HSE06": 4.56, "HISS": 5.07, "r²SCAN": 4.68}, {"member": "3.5 Å into the Al₀.₅Ga₀.₅N from interface 1, the Ga face, (0001), of GaN under Al₀.₅Ga₀.₅N (at N193, which was bonded to two Al and two Ga)", "HSE06": 5.05, "HISS": 5.54, "r²SCAN": 5.2}, {"member": "6.0 Å into the Al₀.₅Ga₀.₅N from interface 1, the Ga face, (0001), of GaN under Al₀.₅Ga₀.₅N (at N229, which was bonded to two Al and two Ga)", "HSE06": 5.07, "HISS": 5.56, "r²SCAN": 5.21}], "agreement": {"margin": 0.05, "all methods": {"on_each_member's_sign": {"agree": 6, "disagree": 0}, "on_each_pair's_order": {"agree": 11, "disagree": 0, "too_close_to_tell": 4}}, "HISS against HSE06": {"on_each_member's_sign": {"agree": 6, "disagree": 0}, "on_each_pair's_order": {"agree": 11, "disagree": 0, "too_close_to_tell": 4}, "mean_difference": 0.512, "mean_absolute_difference_as_percent_of_the_mean_size": 11.3, "mean_absolute_difference_in_changes_between_members_as_percent_of_their_mean_size": 4.4}, "r²SCAN against HSE06": {"on_each_member's_sign": {"agree": 6, "disagree": 0}, "on_each_pair's_order": {"agree": 11, "disagree": 0, "too_close_to_tell": 4}, "mean_difference": 0.112, "mean_absolute_difference_as_percent_of_the_mean_size": 2.5, "mean_absolute_difference_in_changes_between_members_as_percent_of_their_mean_size": 7.1}}}, {"quantity": "the formation energy of charge −1, in eV, with atoms exchanged with their elements and the Fermi level at the valence edge of GaN", "methods_and_checks": ["Plane-wave PAW DFT, with waves that fade out about a cutoff of 510 eV and end at 561, the one k-point (¼, ¼, ¼) and 0.01 eV of Gaussian smearing. The meta-GGA r²SCAN and the screened hybrid HSE06 each relaxed all the atoms, at a fixed lattice. Each cell is a periodic stack of 200 to 350 atoms or so, and a charge's images are corrected for in a model of layered dielectrics. Each charge has the lowest form that a search found near that site with the charge kept at the defect. Where a level lies outside the stack's gap, one of its charges is only metastable, and may lie several eV over a form that gives its carrier to the bands. A layer's band edges are calculated apart, in the same functional on a k-mesh, and lined up by the potential at its inner atoms. They are the bulk material's, and lack a thin layer's confinement, though a monolayer's are those of the lone sheet. A crystal's have r²SCAN's shift from spin–orbit coupling, which nothing else has, and a glass's lie in the tails of its bands. Against 10 measured levels of dangling bonds at Si and SiC under SiO₂, HSE06 was 0.58 eV off on average (28% of the gap). That failed our check, as it did no better between like cases than predicting no change. On Si its +1/0 levels were on average 0.31 eV too low (28%), and its 0/−1 levels 0.13 eV too high (12%). On SiC those of a C adatom over a second-layer C, which may not be the measured centre, were 2.01 eV too high (62%). Against 46 measured levels of main-group defects in bulk crystals, placed in the middle of such stacks' channels, HSE06 gave a value for 43, and was 0.13 eV off on average (7% of the gap). That missed our marks, but beat predicting no change between like cases. Against 24 measured levels of transition metals placed likewise, HSE06 was 0.18 eV off on average (13% of the gap). That passed our check. Against 7 measured valence offsets of heterojunctions, HSE06 was 0.12 eV off on average (23% of their size). That missed our marks, but beat predicting no change between like cases. HSE06's isotropic hyperfine couplings were a median of 22% from 9 measured ones. That missed our marks, but beat predicting no change between like cases."], "members": [{"member": "6.1 Å into the GaN from interface 2, the N face, (000-1), of GaN against Al₀.₅Ga₀.₅N (at N75, which was bonded to four Ga)", "HSE06": 7.33, "HISS": 8.36, "r²SCAN": 6.84}, {"member": "4.2 Å into the GaN from interface 1, the Ga face, (0001), of GaN under Al₀.₅Ga₀.₅N (at N99, which was bonded to four Ga)", "HSE06": 7.34, "HISS": 8.37, "r²SCAN": 6.85}, {"member": "1.6 Å into the GaN from interface 1, the Ga face, (0001), of GaN under Al₀.₅Ga₀.₅N (at N139, which was bonded to four Ga)", "HSE06": 7.35, "HISS": 8.39, "r²SCAN": 6.87}, {"member": "1.0 Å into the Al₀.₅Ga₀.₅N from interface 1, the Ga face, (0001), of GaN under Al₀.₅Ga₀.₅N (at N165, which was bonded to three Ga and one Al)", "HSE06": 7.86, "HISS": 8.91, "r²SCAN": 7.43}, {"member": "3.5 Å into the Al₀.₅Ga₀.₅N from interface 1, the Ga face, (0001), of GaN under Al₀.₅Ga₀.₅N (at N193, which was bonded to two Al and two Ga)", "HSE06": 8.64, "HISS": 9.67, "r²SCAN": 8.24}, {"member": "6.0 Å into the Al₀.₅Ga₀.₅N from interface 1, the Ga face, (0001), of GaN under Al₀.₅Ga₀.₅N (at N229, which was bonded to two Al and two Ga)", "HSE06": 8.72, "HISS": 9.75, "r²SCAN": 8.32}], "agreement": {"margin": 0.05, "all methods": {"on_each_member's_sign": {"agree": 6, "disagree": 0}, "on_each_pair's_order": {"agree": 12, "disagree": 0, "too_close_to_tell": 3}}, "HISS against HSE06": {"on_each_member's_sign": {"agree": 6, "disagree": 0}, "on_each_pair's_order": {"agree": 12, "disagree": 0, "too_close_to_tell": 3}, "mean_difference": 1.03, "mean_absolute_difference_as_percent_of_the_mean_size": 13.1, "mean_absolute_difference_in_changes_between_members_as_percent_of_their_mean_size": 1.1}, "r²SCAN against HSE06": {"on_each_member's_sign": {"agree": 6, "disagree": 0}, "on_each_pair's_order": {"agree": 12, "disagree": 0, "too_close_to_tell": 3}, "mean_difference": -0.448, "mean_absolute_difference_as_percent_of_the_mean_size": 5.7, "mean_absolute_difference_in_changes_between_members_as_percent_of_their_mean_size": 6.8}}}]}